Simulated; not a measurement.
{"formula": "Y3Mg2RhIr2Zn", "space_group": "Amm2", "property": "Mössbauer parameters", "of": {"nucleus": "193Ir"}, "method": {"name": "r²SCAN", "program": "dft", "known_error": "These runs use's own PAW data, which differ from the ground state's."}, "notes": ["Spin–orbit coupling is left out, which can move the gradients at and beside Ir. In our tests it moved some heavy elements' by next to nothing, and Bi's in Bi₂Se₃ by over half."], "values": {"sites": {"Ir": {"isomer_shift_mm_per_s": 2.23, "quadrupole_splitting_mm_per_s": 2.47, "Vzz_1e21_V_per_m2": 15.4, "asymmetry": 0.47, "Vzz_axis": "along a"}}}, "structure": {"cell": {"a": 3.996, "b": 12.455, "c": 7.188}, "sites": [["Y", "2a", 0, 0, 0], ["Y", "4d", 0, 0.2016, 0.3666], ["Mg", "4e", 0.5, 0.1204, 0.6965], ["Rh", "2a", 0, 0, 0.5623], ["Ir", "4e", 0.5, 0.1667, 0.0743], ["Zn", "2b", 0.5, 0, 0.3293]], "relaxed_in": "r²SCAN", "starting_structure": "a calculated one from the Open Quantum Materials Database"}, "ground_state": {"method": "r²SCAN", "program": "dft", "energy_above_hull_meV_per_atom": 13, "magnetic_order": "none"}, "notes_on_the_results": {"notes": ["The parameters are for atoms at rest. Velocities are for the γ ray of 73 keV. The splitting has the sign of eQVzz, for the ground level's tabulated quadrupole moment Q of +751 mb (Stone, IAEA, INDC(NDS)-0833, 2021).", "By Löwdin's projections in the DFT code, Ir's d orbitals hold 8.39 electrons, and dxy + dx²−y² − (dxz + dyz)/2 − dz² is +0.03, with z along the axis of Vzz. These counts move charge from anions to cations, so they compare only between sites with like neighbours, and to about 0.03 electron. A positive imbalance makes Vzz more positive, but uneven p orbitals, which aren't counted, often outweigh it.", "The isomer shift is against Ir metal, from the density at the nucleus by a straight line that is fitted to the measured shifts of 7 sites. So few sites make the known error itself unsure, and five of them are complex ions, which we calculated in salts of our own choice."]}, "run_times": {"this_property": ["r²SCAN single point with electric field gradients (9 atoms, 2,448 k-points): 2.5 min on 4 vCPUs (Intel Xeon).", "r²SCAN single point with electric field gradients on a coarser k-mesh as a check (9 atoms, 1,080 k-points): 57 s on 4 vCPUs (Intel Xeon).", "r²SCAN single point (9 atoms, 480 k-points): 48 s on 4 vCPUs (AMD EPYC).", "Together these used 17 vCPU-minutes."]}}